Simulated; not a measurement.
{"formula": "Sr5V3O12(O2)", "space_group": "P6_3/m", "property": "core-level shift in X-ray photoemission", "of": {"line": "Sr 3d", "reference": "strontium, in space group 225"}, "method": {"name": "r²SCAN without spin–orbit coupling, with a core electron taken out of one atom in a supercell of 88 atoms, and the valence electrons relaxed (ΔSCF). Our own script subtracts the reference crystal's result", "program": "VASP 6.6.1", "known_error": "Our only tests on magnets were ten lines of Fe, Co, Ni, NiO, Co₃Sn₂S₂, CuBi₂O₄ and VN (to which r²SCAN gives moments), of which divalent Cu's lay 1.5 eV below the measured one, and the others from 0.7 below to 0.4 above, while in ionic oxides without moments most lines were about 1 eV too high."}, "notes": ["The sites of Sr are numbered as the structure lists them, and a value without a site is the mean over its atoms.", "A positive shift is a higher binding energy than the reference's. The initial-state part is from the level's depth in the ground state, and the screening part is positive where the hole is screened less well than in the reference. Satellites, vibrations and surfaces are left out.", "The level's depth is from the crystal's own cell, and the screening part from two runs of the supercell with the same settings, with the hole and without. There the hole's atom is a species of its own, and the others may have softer PAW files.", "The reference was calculated at its measured structure.", "The remaining notes are on the crystal's structure and ground state.", "r²SCAN can give a metal moments that are too large, or that the real one lacks, and can choose the wrong order."], "caution": "Some of these results are doubtful; see the notes after them.", "values": {"binding_energy_from_the_fermi_level_eV": 131.86, "binding_energy_shift_eV": -2.34, "initial_state_part_eV": -3.6, "screening_part_eV": 1.27, "binding_energy_from_the_fermi_level_by_site_eV": {"Sr1": 131.94, "Sr2": 131.81}, "binding_energy_shift_by_site_eV": {"Sr1": -2.26, "Sr2": -2.39}, "initial_state_part_by_site_eV": {"Sr1": -3.63, "Sr2": -3.59}, "screening_part_by_site_eV": {"Sr1": 1.37, "Sr2": 1.19}, "counted_from": "the Fermi level", "reference_counted_from": "the Fermi level"}, "structure": {"cell": {"a": 10.075, "c": 7.379}, "sites": [["Sr", "4f", "1/3", "2/3", 0.0013], ["Sr", "6h", 0.0067, 0.2504, 0.25], ["V", "6h", 0.4015, 0.3695, 0.25], ["O", "4e", 0, 0, 0.0897], ["O", "6h", 0.1637, 0.68, 0.25], ["O", "6h", 0.5286, 0.127, 0.25], ["O", "12i", 0.0937, 0.3457, 0.5663]], "relaxed_in": "r²SCAN", "starting_structure": "a guess, made by putting other elements into another crystal's structure, and relaxing or resizing it with learned potentials"}, "ground_state": {"method": "r²SCAN", "program": "our DFT code", "energy_above_hull_meV_per_atom": 0, "magnetic_order": "ferromagnetic", "kind_of_order_is_decided_in_this_method": false}, "notes_on_the_results": {"notes": ["The spins were started in the crystal's ferromagnetic order. The reference, strontium, is calculated with no moments allowed, so any shift includes what the moments themselves do.", "A magnetic oxide or halide that has no gap here may be a false metal, whose orbitals can rearrange throughout the supercell once the hole lowers the symmetry, and so make the hole too cheap. A cell of 44 atoms gives the same cost within 0.2 eV, which shows no sign of such a rearrangement. It doesn't tell whether the real crystal has a gap.", "The crystal has too few states at the Fermi level to take the hole's electron, so the supercell is left charged, with no correction for that. The energies may be too low by 0.1 to 0.3 eV.", "The remaining notes are on the crystal's structure and ground state.", "The magnetic order is undecided, since the runs disagree on how the lowest states rank.", "The crystal's O₂ or O₃ groups have unpaired electrons, which r²SCAN spreads into a band. The superoxides of K, Rb and Cs are really insulators (Kováčik et al., 2012, arXiv:1206.1423), and this crystal may well be one too."]}, "run_times": {"this_property": ["VASP, r²SCAN ground state with its core levels, 2 runs: 19 s (1 atom, 16×16×16 k-mesh) and 52 min (44 atoms, 175 k-points, spin-polarised) on 16 vCPUs (AMD EPYC).", "VASP, r²SCAN ΔSCF core-level binding energy from a ground state and a core-hole run, 7 runs: from 13 min (27 atoms, 16 k-points) to 5.2 h (88 atoms, 3×3×3 k-mesh, spin-polarised) on 16 vCPUs, summing to 10 h.", "Together these used 180 vCPU-hours.", "Its runs, timed or not, include those on its reference."]}}